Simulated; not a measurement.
{"formula": "KAgIrF6", "space_group": "P312", "property": "electric field gradients and quadrupole couplings", "method": {"name": "r²SCAN", "program": "our DFT code", "known_error": "In our tests on 74 crystals, none a known magnet or with a U, 83 quadrupole couplings lay typically 10% from the measured ones, but small ones can be far off, and in four salts with nearly degenerate d orbitals Fe's Mössbauer splittings were mostly 1.6 to 3 times too large."}, "notes": ["The gradients are for atoms at rest. Vzz is the tensor's principal value of largest size. A coupling is the size of eQVzz/h, for the isotope's tabulated quadrupole moment Q (Stone, IAEA, INDC(NDS)-0833, 2021). The gradients are calculated with harder PAW data than usual, which can change the gradients at elements other than Ir by about a tenth.", "Spin–orbit coupling is left out, which can move the gradients at and beside Ir. In our tests it moved some heavy elements' by next to nothing, and Bi's in Bi₂Se₃ by over half.", "The gradient at Ir is less sure than the known error says. In our repeats of gradients over 0.3 × 10²¹ V/m² that passed our other checks, our DFT code's and VASP's sizes differed by over a quarter at 17 of 48 sites of Ni and 12 of 44 of Ir, against 4% of all others.", "The gradients are those of the magnetic state, whose order, uneven filling of the orbitals or slight distortion can give a site a gradient or an asymmetry that the structure's symmetry forbids. Where it makes a site's atoms differ, the largest is given. An NQR line leaves out the hyperfine field of that order, which would split it.", "The remaining notes are on the crystal's structure and ground state.", "The magnetic orders were compared without spin–orbit coupling, which is strong on Ir, and can change which is lowest.", "r²SCAN can choose the wrong magnetic order, or give one to a crystal that really has none."], "caution": "The crystal's structure or ground state is in some doubt; see the notes after the results.", "values": {"sites": {"K": {"Vzz_1e21_V_per_m2": 0.196, "asymmetry": 0.0, "isotope": "39K", "quadrupole_coupling_size_MHz": 0.286, "highest_NQR_line_MHz": 0.143}, "Ag": {"Vzz_1e21_V_per_m2": 5.94, "asymmetry": 0.0}, "F": {"Vzz_1e21_V_per_m2": 15.8, "asymmetry": 0.33}}}, "structure": {"cell": {"a": 5.986, "c": 5.115}, "sites": [["K", "1a", 0, 0, 0], ["Ag", "1d", "1/3", "2/3", 0.5], ["Ir", "1f", "2/3", "1/3", 0.5], ["F", "6l", 0.3968, 0.061, 0.7107]], "relaxed_in": "r²SCAN", "starting_structure": "a calculated one from the Alexandria database"}, "ground_state": {"method": "r²SCAN", "program": "our DFT code", "energy_above_hull_meV_per_atom": 24, "magnetic_order": "antiferromagnetic", "kind_of_order_is_decided_in_this_method": false}, "notes_on_the_results": {"notes": ["By Löwdin's projections, Ir's d orbitals hold 6.75 electrons, and dxy + dx²−y² − (dxz + dyz)/2 − dz² is −0.12, with z along the axis of Vzz. These counts move charge from anions to cations, so they compare only between sites with like neighbours, and to about 0.03 electron. A positive imbalance makes Vzz more positive, but uneven p orbitals, which aren't counted, often outweigh it.", "The remaining notes are on the crystal's structure and ground state.", "The magnetic order is undecided, since the lowest states are too close to rank with confidence.", "Without a U, the gap in r²SCAN of a compound with moments on an open d shell can be several times too narrow.", "Spin–orbit coupling takes the ground state's largest spin moment from 0.51 to 0.28 μB."]}, "run_times": {"this_property": ["Our DFT code, r²SCAN single point with electric field gradients (18 atoms, 150 k-points, spin-polarised, 800 eV cutoff): 82 s on 16 vCPUs (Intel Xeon).", "Our DFT code, r²SCAN single point (18 atoms, 150 k-points, spin-polarised): 87 s on 16 vCPUs (Intel Xeon).", "Together these used 45 vCPU-minutes."]}}